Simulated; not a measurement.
{"material": "P6₃/mmc Nb₄AlC₃(0001) on Im-3m Ta(110)", "family": "joints between two conductors", "design": {"substrate": "Ta", "film": "Nb4AlC3", "fit": 1}, "method": "One abrupt interface between two stoichiometric slabs in vacuum, at 0 K, with the film strained to the substrate. Indices are on the axes of each space group's standard setting. Each crystal was relaxed beforehand in r²SCAN+rVV10 in VASP. The learned potential PET-MAD ranked its faces and endings, and with D3 chose the arrangement, and but for magnetic metals and some other magnets set the film's thinning and inner displacements and each slab's far face, which DFT holds as they are. r²SCAN+rVV10 in our DFT code (PAW, 480 eV, dipole correction) relaxed up to 6 Å on each side of the interface, and the same atoms of each slab alone, for up to three pairs of endings. The values are those of the pair with the highest work of separation less the cost of its two cuts, which is the potential's less what the bare slabs gain in DFT.", "check_against_measurements": {"summary": "The works were compared with published values for 30 pairs. The 6 pairs of solid elements, whose values rest on estimated surface energies, were 0.27 J/m² off (root mean square), but the 24 of a metal on a carbide, nitride or boride, mostly measured as liquid drops and then raised by 28% (the median by which the solid metals' calculated surface energies exceed their liquids' measured surface tensions), were 1.3 J/m² too high on average, and their differences hardly beat predicting none (1.15 against 1.26 J/m²). The work functions of 41 faces, nearly all of elements, were 0.31 eV off, and 0.11 eV too low on average. Works between other compounds, and the distance, are unchecked. About a fifth of the library was added after this comparison: most of its magnets, ordered alloys and semimetals, every crystal of over 24 atoms, and those with Pr, Nd or a noble gas.", "properties": {"work of separation": {"bar": "missed, with an error in a change of 1.18 J/m², against a bar of 0.45 and 1.44 for predicting no change", "least_change_taken_as_resolved": "1.45 J/m²"}, "contact potential": {"bar": "missed, with an error in a change of 0.41 eV, against a bar of 0.30 and 0.82 for predicting no change", "least_change_taken_as_resolved": "0.45 eV"}}}, "warnings": ["Nothing tests how far the two crystals would react in time, or whether this interface could be grown. Other faces, endings or oxygen contents can give very different values."], "substrate": {"formula": "Ta", "space_group": "Im-3m", "lattice_lengths_A": [3.294, 3.294, 3.294], "face": "(110)", "cells_in_the_ending": 1, "outer_planes_before_relaxing": "Ta, Ta at 2.3 Å", "bare_work_function_eV": 4.96}, "film": {"formula": "Nb4AlC3", "space_group": "P6_3/mmc", "lattice_lengths_A": [3.135, 3.135, 24.262], "face": "(0001)", "cells_in_the_ending": 1, "outer_planes_before_relaxing": "Nb, C at 1.2 Å, Nb at 2.5 Å", "on_the_relaxed_bare_face": "each element's outermost atom lies at a depth of 0.0 Å for Nb, 1.1 Å for C and 9.8 Å for Al", "note": "The lattice lengths are the unstrained crystal's, and the bare levels the strained film's.", "bare_work_function_eV": 4.58}, "fit": "9 cells of Nb₄AlC₃(0001) on 10 of Ta(110), with [1-100] along [1-13], in 76.7 Å² and 122 atoms; the film is strained by +1.1% and −0.9% in the plane and +0.1% along its normal", "values": {"work_of_separation_J_per_m2": 5.21, "shortest_distance_across_A": 2.88, "contact_potential_eV": -0.38}, "standard_errors": {}, "definitions": {"work_of_separation_J_per_m2": "The energy to part the interface into two relaxed slabs, with the film still strained.", "shortest_distance_across_A": "The shortest distance between an atom of the substrate and one of the film.", "contact_potential_eV": "The film's work function less the substrate's, on the bare faces that join."}, "search": ["the learned potential PET-MAD, with D3's dispersion, relaxed 32 placings of 2 pairs of endings, and has a work of separation of 5.58 J/m² for this one", "Nb₄AlC₃ ends, before relaxing and in one cell of its face, in Nb, C at 1.2 Å, Nb at 2.5 Å"], "other_endings": ["in the same DFT with Nb₄AlC₃ ending in Al, Nb at 2.3 Å, which ranks 0.64 J/m² behind: contact potential −0.67 eV and work of separation 4.61 J/m², with a bare work function of 4.29 eV for Nb₄AlC₃ and Al–Ta nearest across (its joined cell's furthest atom, of Al, moved 0.63 Å)"], "bonding": "shortest distance across 2.88 Å (Nb–Ta, the film's atom first); contacts within 1.17 times their covalent radii and 0.7 Å of both atoms' shortest: Nb–Ta 36.5 per nm² at 2.88–3.51 Å", "structure": {"cell_A": [[0.951, 5.379, 0.0], [-14.264, 0.0, 0.0], [0.0, 0.0, 34.56]], "symbols": "Ta Ta Ta Ta Ta Ta Ta Ta Ta Ta Ta Ta Ta Ta Ta Ta Ta Ta Ta Ta Ta Ta Ta Ta Ta Ta Ta Ta Ta Ta Ta Ta Ta Ta Ta Ta Ta Ta Ta Ta Ta Ta Ta Ta Ta Ta Ta Ta Ta Ta Al Nb C Nb C Nb C Nb Al Nb C Nb C Nb C Nb Al Nb C Nb C Nb C Nb Al Nb C Nb C Nb C Nb Al Nb C Nb C Nb C Nb Al Nb C Nb C Nb C Nb Al Nb C Nb C Nb C Nb Al Nb C Nb C Nb C Nb Al Nb C Nb C Nb C Nb", "substrate_atoms": 50, "positions_from_the_learned_potential_A": [[-10.46, 5.38, 6.53], [-10.46, 1.34, 8.73], [-11.41, -0.0, 11.1], [-10.45, 1.37, 13.43], [-11.38, 0.11, 15.73], [-12.36, 2.69, 6.53], [-11.41, 4.03, 8.73], [-12.36, 2.69, 11.1], [-11.4, 4.08, 13.42], [-12.3, 2.81, 15.71], [-7.61, 5.38, 6.53], [-7.61, 1.34, 8.73], [-8.56, -0.0, 11.1], [-7.6, 1.32, 13.43], [-7.63, 5.37, 15.75], [-9.51, 2.69, 6.53], [-8.56, 4.03, 8.73], [-9.51, 2.69, 11.1], [-8.55, 4.04, 13.43], [-9.51, 2.75, 15.75], [-4.75, 5.38, 6.53], [-4.75, 1.34, 8.73], [-5.71, -0.0, 11.1], [-4.76, 1.3, 13.44], [-4.79, 5.25, 15.74], [-6.66, 2.69, 6.53], [-5.71, 4.03, 8.73], [-6.66, 2.69, 11.1], [-5.71, 3.99, 13.43], [-6.69, 2.61, 15.75], [-1.9, 5.38, 6.53], [-1.9, 1.34, 8.73], [-2.85, -0.0, 11.1], [-1.91, 1.33, 13.44], [-1.88, 5.28, 15.75], [-3.8, 2.69, 6.53], [-2.85, 4.03, 8.73], [-3.8, 2.69, 11.1], [-2.86, 4.0, 13.44], [-3.81, 2.55, 15.75], [-13.31, 5.38, 6.53], [-13.31, 1.34, 8.73], [-0.0, -0.0, 11.1], [-13.31, 1.39, 13.42], [-14.2, 0.08, 15.71], [-0.95, 2.69, 6.53], [0.0, 4.03, 8.73], [-0.95, 2.69, 11.1], [-0.0, 4.05, 13.43], [-0.9, 2.68, 15.74], [-13.77, 0.38, 28.03], [-11.46, 4.57, 25.83], [-12.1, 0.98, 24.65], [-13.79, 0.38, 23.35], [-11.47, 4.54, 22.02], [-12.11, 0.94, 20.69], [-13.82, 0.32, 19.4], [-11.51, 4.48, 18.19], [-2.57, 0.98, 28.03], [-0.26, 5.16, 25.83], [-0.9, 1.58, 24.65], [-2.59, 0.98, 23.35], [-0.27, 5.15, 22.03], [-0.91, 1.57, 20.7], [-2.61, 0.98, 19.38], [-0.32, 5.11, 18.22], [-0.56, 3.37, 28.03], [-13.46, 2.18, 25.83], [-13.15, 3.97, 24.65], [-0.58, 3.37, 23.35], [-13.48, 2.15, 22.03], [-13.17, 3.93, 20.69], [-0.6, 3.33, 19.4], [-13.52, 2.08, 18.21], [-5.63, 1.58, 28.03], [-4.27, 0.38, 25.83], [-3.96, 2.17, 24.65], [-5.66, 1.57, 23.35], [-4.29, 0.39, 22.02], [-3.97, 2.19, 20.7], [-5.68, 1.62, 19.37], [-4.33, 0.44, 18.2], [-3.62, 3.97, 28.03], [-2.27, 2.77, 25.83], [-1.95, 4.56, 24.65], [-3.65, 3.97, 23.35], [-2.28, 2.77, 22.02], [-1.96, 4.58, 20.7], [-3.67, 4.01, 19.37], [-2.32, 2.78, 18.22], [-8.7, 2.18, 28.03], [-7.34, 0.98, 25.83], [-7.03, 2.77, 24.65], [-8.72, 2.17, 23.35], [-7.36, 0.98, 22.02], [-7.04, 2.77, 20.7], [-8.75, 2.16, 19.38], [-7.38, 1.02, 18.19], [-6.69, 4.57, 28.03], [-5.33, 3.37, 25.83], [-5.02, 5.16, 24.65], [-6.71, 4.56, 23.35], [-5.35, 3.37, 22.02], [-5.03, 5.18, 20.7], [-6.74, 4.59, 19.37], [-5.38, 3.44, 18.19], [-11.76, 2.77, 28.03], [-10.4, 1.58, 25.83], [-10.09, 3.37, 24.65], [-11.78, 2.77, 23.35], [-10.42, 1.56, 22.02], [-10.11, 3.33, 20.69], [-11.82, 2.71, 19.39], [-10.45, 1.53, 18.19], [-9.75, 5.16, 28.03], [-8.39, 3.97, 25.83], [-9.03, 0.38, 24.65], [-9.78, 5.16, 23.35], [-8.42, 3.96, 22.02], [-9.05, 0.36, 20.7], [-9.81, 5.12, 19.38], [-8.44, 3.96, 18.19]], "relaxed_positions_A": [[-10.46, 5.38, 6.53], [-10.46, 1.34, 8.73], [-11.41, 0.0, 11.1], [-10.45, 1.37, 13.42], [-11.37, 0.11, 15.73], [-12.36, 2.69, 6.53], [-11.41, 4.03, 8.73], [-12.36, 2.69, 11.1], [-11.41, 4.09, 13.42], [-12.3, 2.82, 15.7], [-7.61, 5.38, 6.53], [-7.61, 1.34, 8.73], [-8.56, 0.0, 11.1], [-7.59, 1.31, 13.42], [-7.6, 5.32, 15.73], [-9.51, 2.69, 6.53], [-8.56, 4.03, 8.73], [-9.51, 2.69, 11.1], [-8.55, 4.03, 13.43], [-9.48, 2.73, 15.73], [-4.75, 5.38, 6.53], [-4.75, 1.34, 8.73], [-5.71, 0.0, 11.1], [-4.74, 1.28, 13.41], [-4.77, 5.27, 15.7], [-6.66, 2.69, 6.53], [-5.71, 4.03, 8.73], [-6.66, 2.69, 11.1], [-5.69, 3.97, 13.42], [-6.67, 2.58, 15.71], [-1.9, 5.38, 6.53], [-1.9, 1.34, 8.73], [-2.85, 0.0, 11.1], [-1.9, 1.34, 13.4], [-1.88, 5.33, 15.74], [-3.8, 2.69, 6.53], [-2.85, 4.03, 8.73], [-3.8, 2.69, 11.1], [-2.84, 3.99, 13.4], [-3.81, 2.61, 15.72], [-13.31, 5.38, 6.53], [-13.31, 1.34, 8.73], [0.0, 0.0, 11.1], [-13.31, 1.41, 13.4], [-14.2, 0.08, 15.68], [-0.95, 2.69, 6.53], [0.0, 4.03, 8.73], [-0.95, 2.69, 11.1], [-0.0, 4.08, 13.39], [-0.9, 2.69, 15.72], [-13.8, 0.38, 28.04], [-11.49, 4.56, 25.83], [-12.13, 0.97, 24.65], [-13.82, 0.38, 23.36], [-11.5, 4.54, 22.03], [-12.14, 0.94, 20.68], [-13.83, 0.32, 19.39], [-11.5, 4.49, 18.21], [-2.6, 0.98, 28.04], [-0.29, 5.16, 25.83], [-0.93, 1.57, 24.65], [-2.62, 0.97, 23.36], [-0.3, 5.15, 22.03], [-0.94, 1.55, 20.68], [-2.63, 0.96, 19.39], [-0.32, 5.1, 18.21], [-0.59, 3.37, 28.04], [-13.49, 2.17, 25.83], [-13.18, 3.96, 24.65], [-0.61, 3.36, 23.36], [-13.51, 2.15, 22.03], [-13.2, 3.93, 20.68], [-0.62, 3.32, 19.39], [-13.52, 2.09, 18.21], [-5.66, 1.57, 28.04], [-4.3, 0.38, 25.83], [-3.99, 2.17, 24.65], [-5.69, 1.57, 23.36], [-4.31, 0.38, 22.02], [-4.0, 2.18, 20.68], [-5.7, 1.61, 19.39], [-4.35, 0.42, 18.2], [-3.65, 3.97, 28.04], [-2.29, 2.77, 25.83], [-1.98, 4.56, 24.65], [-3.68, 3.96, 23.36], [-2.31, 2.76, 22.03], [-1.99, 4.56, 20.68], [-3.69, 3.99, 19.39], [-2.34, 2.76, 18.21], [-8.72, 2.17, 28.04], [-7.37, 0.98, 25.83], [-7.05, 2.77, 24.65], [-8.75, 2.17, 23.36], [-7.38, 0.98, 22.03], [-7.07, 2.77, 20.69], [-8.76, 2.17, 19.41], [-7.41, 1.01, 18.2], [-6.72, 4.56, 28.04], [-5.36, 3.37, 25.83], [-5.05, 5.16, 24.65], [-6.74, 4.56, 23.36], [-5.37, 3.37, 22.03], [-5.06, 5.17, 20.69], [-6.76, 4.58, 19.4], [-5.41, 3.42, 18.19], [-11.79, 2.77, 28.04], [-10.43, 1.57, 25.83], [-10.12, 3.36, 24.65], [-11.81, 2.77, 23.36], [-10.45, 1.56, 22.04], [-10.13, 3.34, 20.69], [-11.83, 2.72, 19.4], [-10.44, 1.53, 18.21], [-9.78, 5.16, 28.04], [-8.42, 3.97, 25.83], [-9.06, 0.38, 24.65], [-9.81, 5.16, 23.36], [-8.44, 3.96, 22.04], [-9.07, 0.36, 20.69], [-9.82, 5.13, 19.41], [-8.45, 3.96, 18.21]], "largest_force_eV_per_A": 0.066}, "run_times": ["structure search with the learned potential PET-MAD and D3 (122 atoms): 121 s on 16 vCPUs (AMD EPYC).", "r²SCAN+rVV10 relaxation of a slab in our DFT code, 5 runs (50 to 122 atoms): 101 to 667 s each on 16 vCPUs (Intel Xeon).", "r²SCAN+rVV10 single point of a slab in our DFT code, 5 runs (50 to 122 atoms): 43 to 264 s each on 16 vCPUs (AMD EPYC, Intel Xeon)."]}